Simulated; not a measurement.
{"material": "amorphous SiO₂/largely crystalline HfO₂ with an oxide layer of Nb", "family": "dipole layers between amorphous silica and largely crystalline hafnia", "design": {"dopant": "Nb", "codopant": null, "share": 50}, "added_cations_1e14_per_cm2": {"Nb": 7.26}, "method": "Learned potentials made this structure. NEP89 quenched the two films, and PET-MAD relaxed them, and then, with every mass set to 25 u, melted the middle of the stack at 5000 K, held it at 3200 K for 4.5 ps, cooled it to 1400 K in 9 ps and then to 100 K, and relaxed it. r²SCAN at 500 eV (PAW, Γ point, dipole correction) then relaxed it for up to 12 steps, towards 0.12 eV/Å. Atoms tagged 0 stayed where the potentials put them, and those tagged 2 moved as one body. The undoped stacks' and crystalline oxides' values were calculated beforehand in the DFT code, with the same PAW files. A threshold shift is the vacuum step of a blank, which is the same stack with a layer of HfO₂, less this stack's.", "check_against_measurements": "This method missed its check: for six elements, differences between mean shifts were 0.32 V off, where 0.25 was allowed and predicting no change gives 0.44. That supports a large change's direction, and not its size. The other quantities are unchecked. No measured shift was compared for Nb.", "limits": "There is no silicon channel, gate metal or fixed charge, and the layer was put at the interface by hand. The potentials have no explicit long-range electrostatics. PET-MAD's energies favour large dipoles more than r²SCAN's do, so it probably exaggerates differences between layers. The slab's free faces can set its gap. The melt's height is fixed by an assumed volume for each oxide, which the added thickness mostly repeats.", "note": "This is one small glass. Its step scatters from glass to glass by 0.6 to 1.2 V, depending on the layer, so only the mean of many is a prediction. A state's shares are as the DFT code divides it among the atoms, and another division would give other shares.", "zero_of_the_shifts": "The blank only adds HfO₂ to HfO₂, which should shift nothing, yet its vacuum step lies 0.26 ± 0.05 V from that of the stack with no layer, for an unknown cause. So the zero of these shifts is unsure by about that much, and those from the blank were mostly more negative than the measured ones. This layer's mean shift is negative from the blank and positive from the stack with no layer, so the calculation doesn't show which way it moves a threshold.", "threshold_shift_of_all_cells_V": {"mean": -0.194, "standard_error": 0.054, "cells": 128, "mean_from_the_stack_with_no_layer": 0.071}, "r2SCAN": {"vacuum_step_hafnia_less_silica_eV": -2.799, "slab_gap_eV": 3.019, "highest_filled_state_shares": {"Si": 0.03, "O": 0.96, "Hf": 0.01, "Nb": 0.0}, "lowest_empty_state_shares": {"Si": 0.0, "O": 0.31, "Hf": 0.07, "Nb": 0.62}, "threshold_shift_V": 0.867, "largest_force_left_eV_per_angstrom": 0.119, "dopants": {"Nb": {"effective_coordination_number": 4.95, "oxygen_bond_angstrom": 1.929, "share_of_its_oxygens_on_Si": 0.25, "share_of_its_oxygens_on_Hf": 0.64}}, "Si_O_Si_bridges": 42, "oxygens_on_one_Si": 13, "O_O_bonds": 0}, "structure_from_the_learned_potentials": {"cell_angstrom": [10.5, 10.5, 30.0], "elements": "Si O O O O Si Si O O O Si O Si O O Si Si O Si Si O O O O O O O Si O O Si O O O O O O O Si O Si Si O O Si O Si O O O O Si O O O O Si O O O Si O O Si O O Si O O Si Si Si O Hf Hf O O O O O O O O Hf O Hf O O O O O Hf O Hf O Hf O O O O O Hf Hf O O Hf Hf O O O O O Hf Hf O O O O Hf Hf O O O O Hf Hf O O O O Hf Hf O O Hf Hf O Hf Hf O O O Hf O O Nb Nb O O O O O O O Nb Nb O O O O O O O O O Nb O Nb Nb Nb O O", "tags": "0000010110110111001010101011001011000011011001010110110111100001101001002212221211111122212121211221211122121112221111221221121112222221122122111111111111111111111111111111", "positions_angstrom": [[2.89, 8.423, 5.889], [7.888, 6.806, 6.238], [8.286, 2.009, 7.216], [9.665, 8.575, 5.741], [4.387, 8.602, 5.314], [3.352, 1.728, 13.125], [6.776, 9.222, 8.771], [4.4, 3.806, 9.645], [7.722, 4.353, 15.824], [8.072, 8.752, 7.907], [0.044, 9.747, 12.425], [0.28, 5.14, 10.045], [1.938, 3.24, 6.956], [7.252, 10.426, 9.75], [1.776, 0.895, 20.891], [9.214, 5.424, 10.024], [1.843, 8.073, 8.43], [3.144, 2.26, 6.477], [8.287, 7.607, 12.271], [1.388, 6.0, 6.431], [5.677, 1.794, 10.572], [4.971, 0.527, 5.724], [1.476, 9.071, 12.092], [1.742, 9.541, 5.532], [8.488, 4.11, 10.575], [8.966, 5.626, 8.426], [8.784, 6.596, 11.09], [8.507, 3.342, 14.804], [0.643, 9.047, 7.889], [0.4, 2.81, 6.652], [0.667, 1.155, 10.154], [2.182, 4.626, 6.194], [4.231, 8.849, 11.567], [8.344, 3.865, 13.283], [7.006, 9.18, 5.479], [5.868, 2.868, 6.168], [1.496, 6.551, 7.963], [10.315, 5.756, 6.134], [2.631, 9.556, 11.031], [6.088, 8.059, 9.685], [8.16, 8.385, 6.313], [6.861, 0.809, 11.079], [7.937, 1.884, 11.622], [10.125, 0.452, 6.262], [8.85, 5.644, 6.802], [2.015, 0.245, 9.998], [0.329, 9.528, 6.352], [2.369, 8.28, 9.926], [4.987, 1.571, 8.228], [0.987, 2.651, 10.693], [2.094, 6.152, 17.466], [9.874, 1.693, 7.233], [10.364, 0.507, 11.416], [6.362, 10.409, 12.276], [2.157, 7.042, 5.454], [6.669, 7.772, 12.168], [5.42, 7.771, 11.117], [2.53, 4.806, 10.906], [9.196, 8.915, 12.076], [5.635, 9.435, 7.644], [4.702, 1.822, 6.635], [6.578, 3.609, 8.53], [3.113, 8.473, 7.506], [7.719, 3.482, 11.843], [0.126, 9.889, 14.066], [1.97, 3.516, 8.541], [1.448, 4.041, 10.005], [10.328, 1.296, 8.718], [8.047, 4.34, 6.338], [5.469, 2.678, 9.262], [7.188, 3.207, 7.06], [5.518, 9.542, 6.031], [3.496, 2.143, 22.858], [10.495, 0.673, 24.251], [1.388, 2.801, 15.504], [6.991, 2.142, 22.863], [5.24, 4.63, 24.628], [5.246, 7.071, 24.679], [10.294, 3.477, 19.19], [5.247, 9.88, 24.624], [4.714, 6.149, 17.738], [7.818, 1.873, 15.036], [8.792, 8.759, 20.954], [3.468, 10.223, 20.463], [8.793, 2.157, 17.425], [1.683, 7.76, 18.705], [10.492, 4.67, 22.671], [10.49, 7.394, 22.866], [0.0, 9.922, 22.667], [0.067, 1.044, 19.086], [1.748, 9.877, 24.622], [4.958, 7.476, 19.32], [3.493, 4.671, 22.673], [3.665, 4.884, 20.667], [10.493, 2.145, 22.865], [6.975, 4.629, 20.514], [3.307, 1.181, 18.93], [3.493, 7.392, 22.868], [8.741, 4.63, 24.627], [8.564, 6.05, 20.562], [6.998, 7.39, 22.86], [4.86, 9.93, 13.473], [7.042, 9.948, 20.473], [1.738, 3.828, 20.908], [1.747, 1.818, 24.675], [3.496, 0.672, 24.25], [1.652, 2.346, 19.335], [8.739, 7.074, 24.686], [6.245, 9.093, 14.776], [5.394, 0.711, 20.253], [7.771, 0.372, 18.762], [3.499, 9.916, 22.668], [6.994, 5.924, 24.255], [8.742, 3.26, 23.153], [5.224, 3.489, 21.027], [5.154, 8.799, 21.005], [5.43, 5.997, 20.621], [3.626, 3.751, 19.019], [6.992, 0.675, 24.254], [8.743, 8.51, 23.151], [1.453, 0.918, 16.273], [1.741, 4.626, 24.627], [8.747, 9.883, 24.619], [3.334, 0.407, 12.131], [10.291, 4.884, 20.573], [1.743, 8.508, 23.151], [8.623, 7.393, 17.291], [8.749, 0.842, 20.915], [8.717, 3.516, 21.046], [5.241, 1.823, 24.681], [5.242, 3.262, 23.153], [5.246, 8.508, 23.152], [1.737, 7.069, 24.681], [6.994, 9.92, 22.67], [10.489, 5.922, 24.256], [5.103, 2.173, 18.822], [10.303, 8.821, 18.956], [1.744, 3.26, 23.151], [3.49, 5.922, 24.258], [4.553, 1.242, 14.12], [8.741, 1.823, 24.68], [6.994, 4.668, 22.672], [0.052, 10.127, 20.574], [1.85, 3.274, 17.468], [2.831, 4.306, 15.422], [7.602, 0.922, 16.704], [3.2, 4.745, 17.176], [3.772, 3.178, 12.567], [1.395, 8.626, 16.825], [6.931, 8.254, 19.2], [1.931, 1.886, 13.843], [4.712, 6.35, 11.307], [10.08, 3.363, 15.142], [3.03, 6.578, 19.895], [7.627, 8.091, 15.451], [8.817, 2.053, 19.4], [3.519, 8.882, 18.878], [5.162, 3.772, 17.044], [0.178, 6.43, 19.352], [3.148, 9.399, 14.636], [6.412, 6.719, 15.874], [8.321, 9.746, 16.213], [7.012, 2.941, 19.274], [5.825, 1.182, 17.22], [8.464, 7.338, 13.915], [4.351, 4.502, 11.368], [7.217, 5.453, 18.584], [6.434, 5.155, 16.957], [1.535, 9.791, 15.413], [8.867, 7.511, 19.114], [6.218, 4.096, 11.801], [1.707, 8.826, 20.824]]}, "structure_after_r2SCAN": {"cell_angstrom": [10.5, 10.5, 30.0], "elements": "Si O O O O Si Si O O O Si O Si O O Si Si O Si Si O O O O O O O Si O O Si O O O O O O O Si O Si Si O O Si O Si O O O O Si O O O O Si O O O Si O O Si O O Si O O Si Si Si O Hf Hf O O O O O O O O Hf O Hf O O O O O Hf O Hf O Hf O O O O O Hf Hf O O Hf Hf O O O O O Hf Hf O O O O Hf Hf O O O O Hf Hf O O O O Hf Hf O O Hf Hf O Hf Hf O O O Hf O O Nb Nb O O O O O O O Nb Nb O O O O O O O O O Nb O Nb Nb Nb O O", "tags": "0000010110110111001010101011001011000011011001010110110111100001101001002212221211111122212121211221211122121112221111221221121112222221122122111111111111111111111111111111", "positions_angstrom": [[2.89, 8.423, 5.889], [7.888, 6.806, 6.238], [8.286, 2.009, 7.216], [9.665, 8.575, 5.741], [4.387, 8.602, 5.314], [3.301, 1.666, 13.028], [6.776, 9.222, 8.771], [4.366, 3.796, 9.604], [7.426, 4.097, 15.68], [8.072, 8.752, 7.907], [-0.054, 9.684, 12.322], [0.309, 5.155, 10.049], [1.938, 3.24, 6.956], [7.222, 10.411, 9.765], [1.417, 0.743, 20.621], [9.228, 5.351, 9.996], [1.843, 8.073, 8.43], [3.144, 2.26, 6.477], [8.221, 7.521, 12.211], [1.388, 6.0, 6.431], [5.622, 1.774, 10.564], [4.971, 0.527, 5.724], [1.411, 9.056, 12.057], [1.742, 9.541, 5.532], [8.606, 3.962, 10.504], [8.966, 5.626, 8.426], [8.678, 6.449, 11.088], [8.276, 3.118, 14.678], [0.643, 9.047, 7.889], [0.4, 2.81, 6.652], [0.623, 1.134, 10.14], [2.182, 4.626, 6.194], [4.178, 8.767, 11.583], [8.254, 3.798, 13.216], [7.006, 9.18, 5.479], [5.868, 2.868, 6.168], [1.496, 6.551, 7.963], [10.315, 5.756, 6.134], [2.592, 9.537, 11.014], [6.076, 8.056, 9.682], [8.16, 8.385, 6.313], [6.783, 0.77, 11.083], [7.886, 1.813, 11.612], [10.125, 0.452, 6.262], [8.85, 5.644, 6.802], [1.96, 0.219, 9.989], [0.329, 9.528, 6.352], [2.364, 8.261, 9.926], [4.987, 1.571, 8.228], [0.942, 2.624, 10.688], [1.657, 5.948, 17.302], [9.874, 1.693, 7.233], [10.271, 0.468, 11.36], [6.264, 10.381, 12.285], [2.157, 7.042, 5.454], [6.605, 7.732, 12.169], [5.376, 7.735, 11.086], [2.513, 4.693, 10.977], [9.141, 8.803, 11.934], [5.635, 9.435, 7.644], [4.702, 1.822, 6.635], [6.578, 3.609, 8.53], [3.113, 8.473, 7.506], [7.726, 3.421, 11.736], [-0.037, 9.813, 13.963], [1.97, 3.516, 8.541], [1.432, 4.004, 10.006], [10.328, 1.296, 8.718], [8.047, 4.34, 6.338], [5.464, 2.681, 9.255], [7.188, 3.207, 7.06], [5.518, 9.542, 6.031], [3.119, 2.017, 22.599], [10.118, 0.546, 23.992], [1.177, 2.604, 15.252], [6.615, 2.016, 22.604], [4.864, 4.504, 24.369], [4.87, 6.945, 24.42], [9.912, 3.318, 18.904], [4.871, 9.753, 24.365], [4.349, 6.015, 17.42], [7.556, 1.642, 14.787], [8.424, 8.598, 20.701], [3.13, 10.074, 20.191], [8.37, 1.959, 17.174], [1.341, 7.602, 18.493], [10.116, 4.544, 22.412], [10.113, 7.268, 22.607], [-0.376, 9.795, 22.408], [-0.293, 0.885, 18.814], [1.371, 9.75, 24.363], [4.613, 7.311, 19.042], [3.116, 4.545, 22.414], [3.306, 4.723, 20.402], [10.117, 2.019, 22.606], [6.575, 4.428, 20.245], [2.942, 1.023, 18.658], [3.117, 7.265, 22.609], [8.365, 4.504, 24.368], [8.186, 5.874, 20.278], [6.621, 7.264, 22.601], [4.766, 9.829, 13.464], [6.657, 9.804, 20.2], [1.366, 3.674, 20.635], [1.371, 1.692, 24.416], [3.12, 0.546, 23.99], [1.28, 2.179, 19.057], [8.363, 6.948, 24.427], [6.139, 9.108, 14.865], [5.034, 0.552, 19.93], [7.438, 0.158, 18.507], [3.123, 9.79, 22.409], [6.617, 5.798, 23.996], [8.365, 3.134, 22.894], [4.854, 3.36, 20.817], [4.787, 8.655, 20.746], [5.073, 5.836, 20.332], [3.316, 3.61, 18.756], [6.616, 0.548, 23.995], [8.366, 8.384, 22.892], [1.454, 0.742, 16.022], [1.364, 4.5, 24.368], [8.371, 9.757, 24.36], [3.336, 0.343, 12.042], [9.928, 4.695, 20.307], [1.366, 8.381, 22.892], [8.307, 7.156, 17.137], [8.385, 0.684, 20.654], [8.341, 3.353, 20.776], [4.865, 1.697, 24.422], [4.866, 3.136, 22.894], [4.87, 8.382, 22.893], [1.361, 6.942, 24.422], [6.618, 9.794, 22.411], [10.112, 5.796, 23.997], [4.736, 1.965, 18.401], [9.971, 8.67, 18.732], [1.368, 3.134, 22.892], [3.114, 5.796, 23.999], [4.334, 1.098, 14.159], [8.365, 1.697, 24.421], [6.618, 4.542, 22.413], [-0.297, 9.996, 20.316], [1.541, 3.094, 17.221], [2.493, 4.216, 15.19], [7.299, 0.631, 16.404], [2.844, 4.626, 16.944], [3.903, 3.079, 12.56], [1.134, 8.446, 16.628], [6.576, 8.086, 18.962], [1.798, 1.867, 13.545], [4.689, 6.305, 11.223], [9.823, 3.055, 15.092], [2.712, 6.442, 19.656], [7.493, 7.923, 15.372], [8.433, 1.884, 19.12], [3.172, 8.73, 18.63], [4.802, 3.576, 16.755], [-0.16, 6.302, 19.213], [3.034, 9.148, 14.495], [6.191, 6.552, 15.609], [8.288, 9.538, 16.129], [6.605, 2.706, 19.049], [5.504, 0.891, 16.925], [8.41, 7.265, 13.853], [4.351, 4.456, 11.337], [6.789, 5.197, 18.321], [6.086, 4.968, 16.665], [1.417, 9.592, 15.222], [8.538, 7.366, 18.97], [6.261, 4.094, 11.62], [1.354, 8.678, 20.597]]}, "run_times": ["melt and quench of 2 cells with the learned potential PET-MAD, 64 runs (172 atoms): 2,460 to 5,323 s each on 4 vCPUs (AMD EPYC, Intel Xeon).", "r²SCAN relaxation, 128 runs (172 atoms): 103 to 619 s each on 16 vCPUs (AMD EPYC, Intel Xeon).", "HSE06 single point, 4 runs (172 atoms): 422 to 573 s each on 16 vCPUs (AMD EPYC)."]}